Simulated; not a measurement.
{"formula": "Ca9CdO10", "space_group": "C2/m", "property": "point defect", "of": {"defect": "In on Cd's site"}, "method": {"name": "r²SCAN supercell at one k-point, searched from several starting structures in PBEsol, corrected for its size, and set against HSE06's band edges", "program": "VASP 6.6.1, with our DFT code for the band edges and the permittivity, and pydefect 0.10.1 for the correction"}, "notes": ["Charges from +1 to −1 were calculated, in a supercell of 60 atoms whose images lie 9.6 Å apart. There, at one mean-value k-point, away from Γ, VASP relaxed eleven defect structures with PBEsol, and then, with r²SCAN, the best at each charge that the defect held. A relaxation stops, often at its first step in the second functional, once it is predicted to gain under 4 meV more in the first or 8 meV in the second, and that gain is counted. One that runs out of steps may have up to 50 meV left. The size correction (after Kumagai and Oba) uses a static permittivity of 14.3.", "The remaining notes are on the crystal's structure and ground state.", "The gap in r²SCAN is typically 20 to 30% too narrow, by our tests."], "caution": "Some of these results are doubtful; see the notes after them.", "structure": {"cell": {"a": 5.859, "b": 16.909, "c": 5.859, "beta": 109.48}, "sites": [["Ca", "2a", 0, 0, 0], ["Ca", "4g", 0, 0.2006, 0], ["Ca", "4g", 0, 0.4008, 0], ["Ca", "4h", 0, 0.0994, 0.5], ["Ca", "4h", 0, 0.301, 0.5], ["Cd", "2d", 0, 0.5, 0.5], ["O", "4i", 0.2477, 0, 0.7522], ["O", "8j", 0.2481, 0.1006, 0.248], ["O", "8j", 0.2501, 0.1998, 0.75]], "relaxed_in": "r²SCAN", "starting_structure": "a guess, made by putting other elements into another crystal's structure, and relaxing or resizing it with learned potentials"}, "values": {"host_band_gap_eV": 5.09, "stable_charges": null, "transition_levels": [{"charges": "+1/0", "above_valence_band_eV": null, "below_conduction_band_eV": null}, {"charges": "0/-1", "above_valence_band_eV": null, "below_conduction_band_eV": null}], "formation_energy_with_fermi_level_at_valence_band_top_eV": {"+1": -2.56, "0": null, "-1": 5.79}, "formation_energy_with_fermi_level_in_mid_gap_eV": -0.02, "growth_for_these_energies": {"favours_the_defect": "most", "chemical_potentials_from_elements_at_0_K_eV": {"In": -0.78, "Cd": 0.0}, "in_equilibrium_with": ["elemental Cd", "solid Ca₁₀CdO₁₁ (structure by analogy)", "solid Ca₅CdO₆ from OQMD", "solid CaIn₂O₄ (structure by analogy)"]}, "unpaired_electrons": {"+1": 0, "0": 1, "-1": 0}}, "ground_state": {"method": "r²SCAN", "program": "our DFT code", "energy_above_hull_meV_per_atom": 0, "magnetic_order": "none"}, "notes_on_the_results": {"notes": ["Aligned by the mean electrostatic potential, HSE06's valence-band top lies 0.70 eV below r²SCAN's, and its conduction-band bottom 0.22 eV above r²SCAN's, whose gap is 4.17 eV with the supercell's settings. Unless it is said below, a deep level stays put while those edges move, so its depth changes by that edge's shift.", "The charges' crossing (+1/−1) lies 4.18 eV above the valence-band top.", "At a charge of +1, it has 6 O at 2.27 to 2.30 Å, where Cd had 6 O at 2.41 Å. At a charge of −1, it has 6 O at 2.56 to 2.62 Å, where Cd had 6 O at 2.41 Å. At a charge of 0 the defect has the localised electron. 41% of its orbital is on one In, with 49% in all on six O nearby. The In's 6 bonds to O, of 2.27 to 2.30 Å, lengthen by between 0.15 and 0.19 Å.", "The following capture's numbers are only for information, and aren't settled, since the energy of one of its two charges isn't. At a charge of 0 the defect can capture a hole from the valence-band top, which frees 3.78 eV. The atoms then move, by 1.8 amu^½ Å in mass-weighted distance, and give 1.47 eV to phonons, so the emission peaks at 2.31 eV. Of that relaxation, 0.44 eV is the correction for the cell's size, mostly for the ions' polarisation beyond it. The motion and its forces are only those within the cell. By the forces that set off that motion, the phonons' mean energy is 52 meV, and so the Huang–Rhys factor is 28. That makes the band 0.65 eV wide at half its height in the cold, and 0.74 eV at 300 K. The two states' parabolas cross 0.91 eV up, which is the classical barrier to capture without light. Any error in HSE06's gap passes into these energies.", "At a charge of 0 the electron is loosely trapped. In our tests such ones came out up to 1.1 eV deeper than in HSE06, so that charge's energy and levels aren't settled.", "These numbers aren't settled, and are only for information. The charges that came out stable are +1, 0 and −1. With the Fermi level at the valence-band top, the formation energy came out at 1.21 eV at a charge of 0. A localised carrier's energy is from an orbital of the distorted cell without it, and moves with its band edge from r²SCAN to HSE06. Counted from the valence-band top, the runs put the level (+1/0) at 3.78 eV and the level (0/−1) at 4.58 eV.", "O₂ is taken as no richer than at 1000 K and 1 bar, and all else is at 0 K. With the Fermi level less than 2.56 eV above the valence-band top its energy is below zero, so it would form until it had pushed the Fermi level back.", "Only the nearest neighbours are listed, so longer bonds may be left out. HSE06 often makes so wide a gap too narrow, by a few tenths of an eV or, in the widest, by over 2 eV, so levels may lie further from one edge or both than is given, and one just inside the true gap may be missed. The edges' error also passes into the formation energies of charged states, and of those with a shallow or localised carrier."], "on_the_method": {"known_error": "Twenty donors' levels were 0.15 eV from measured ones on average, but the seven deeper than 0.1 eV were 0.4 off and the worst 1.4; formation energies were 0.5 eV off for Schottky and Frenkel pairs, nearly all in halides, and a like calculation of neutral oxygen vacancies was 0.8 eV off."}}, "run_times": {"this_property": ["Our DFT code, r²SCAN single point (20 atoms, 40 k-points): 22 s on 4 vCPUs (Intel Xeon).", "Our DFT code, HSE06 single point with band energies (20 atoms, 24 k-points, bands at 4 k-points): 3.2 min on 16 vCPUs (Intel Xeon).", "Our DFT code, r²SCAN single point with band energies (20 atoms, 75 k-points, bands at 4 k-points): 43 s on 4 vCPUs (Intel Xeon).", "Our DFT code, r²SCAN DFPT Γ-point phonons, permittivity and Born charges with their ground state (20 atoms, 40 k-points, further k-points of its own for the field's response): 29 s on 16 vCPUs (AMD EPYC).", "pydefect, finite-size charge corrections, 14 runs: 2 to 4 s each on 4 vCPUs (AMD EPYC), summing to 43 s.", "Its runs, timed or not, include those on the perfect crystal, and any on an element, but not those behind its hull of competing phases."]}}